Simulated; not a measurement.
{"formula": "In4SnTe5", "space_group": "I4/mmm", "property": "Mössbauer parameters", "of": {"nucleus": "119Sn"}, "method": {"name": "r²SCAN+rVV10", "program": "dft", "known_error": "In our tests its isomer shifts missed 27 measured ones by 0.12 mm/s on average, and its splittings were typically a quarter off, and too large for tin(II)."}, "notes": ["The parameters are for atoms at rest. Velocities are for the γ ray of 23.87 keV. The splitting has the sign of eQVzz, for the excited level's tabulated quadrupole moment Q of −132 mb (Stone, IAEA, INDC(NDS)-0833, 2021).", "The isomer shift is against CaSnO₃ or SnO₂, from the density at the nucleus by a straight line that is fitted to the measured shifts of 27 sites. How well it ranks similar crystals hasn't been tested.", "Spin–orbit coupling is left out, which can move the gradients at and beside In, Sn and Te. In our tests it moved some heavy elements' by next to nothing, and Bi's in Bi₂Se₃ by over half."], "values": {"sites": {"Sn": {"isomer_shift_mm_per_s": 3.37, "quadrupole_splitting_mm_per_s": 0.12, "Vzz_1e21_V_per_m2": -1.4, "asymmetry": 0, "Vzz_axis": "along c (towards a neighbouring Te)"}}}, "structure": {"cell": {"a": 4.402, "c": 31.04}, "sites": [["In", "4e", 0, 0, 0.2004], ["In", "4e", 0, 0, 0.3991], ["Sn", "2a", 0, 0, 0], ["Te", "2b", 0, 0, 0.5], ["Te", "4e", 0, 0, 0.101], ["Te", "4e", 0, 0, 0.2997]], "relaxed_in": "r²SCAN+rVV10", "starting_structure": "a calculated one from the Alexandria database"}, "ground_state": {"method": "r²SCAN+rVV10", "program": "dft", "energy_above_hull_meV_per_atom": 47, "magnetic_order": "none"}, "notes_on_the_results": {"notes": ["By Löwdin's projections, Sn's valence shell holds 1.85 s and 2.01 p electrons, of which the p orbital along the axis of Vzz holds 0.68 electrons, and the two across it 0.66 each on average. These counts move charge from anions to cations, so they compare only between sites with like neighbours, and to about 0.03 electron. In our tests an imbalance of under 0.2 electron followed the gradient poorly. In a few test crystals an s electron was worth about +3.6 mm/s of shift, and a p electron −0.4."]}, "run_times": {"this_property": ["r²SCAN+rVV10 single point with electric field gradients, 2 runs (10 atoms): 12 s (675 k-points) and 26 s (1,323 k-points) on 16 vCPUs (AMD EPYC).", "r²SCAN+rVV10 single point (10 atoms, 288 k-points): 34 s on 4 vCPUs (AMD EPYC).", "Together these used 12 vCPU-minutes."]}}